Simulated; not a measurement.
{"formula": "Tm2CdS4", "space_group": "Fd-3m", "property": "relaxed structure and ground state", "method": {"name": "r²SCAN", "program": "our DFT code", "in_general": "The crystal is relaxed with density functional theory in our DFT code, a plane-wave PAW code, using r²SCAN, a meta-GGA functional, with spin. DFT starts from a learned potential's guess (PET-MAD or PET-OMat) where that lies near the starting structure, and from the starting structure too where the guess goes far. A few collinear magnetic orders are tried wherever a moment survives, and the relaxation keeps the starting symmetry unless such an order lowers it. All this is at 0 K, for perfectly ordered crystals, without zero-point energy, spin–orbit coupling, a Hubbard U or long-range dispersion forces.", "caveats": ["Tm's empty 4f level may really lie below the conduction band, and narrow the gap.", "Holding 4f in the core leaves false steps in formation energy. Beyond La's own error against measurement, our sesquioxides in plain r²SCAN are bound too weakly by 0.4 eV for each Pr, 0.25 for Nd and 0.1 for Sm, and too strongly by up to 0.1 for Tb to Er and 0.2 for Tm.", "The steps are smaller in alloys. The energy above competing phases mostly cancels these steps. A frozen 4f shell overstates the lanthanides' contraction. In our r²SCAN tests against measured cells, insulators' volumes were typically 2% too large with Pr or Nd and 1 to 2% too small with Dy to Tm, against 0.5% too large with Y, La or Lu.", "Our PAW files hold the 4f electrons of Tm in the core, as those of a trivalent ion, so its 4f moments and levels are left out unless a method treats that shell by name."]}, "notes": ["Tm is calculated as trivalent, with its 4f electrons held in the core, so their moment and levels are left out. Its PAW file is pslibrary's, regenerated by Quantum ESPRESSO 7.5's atomic code with an added f projector that was set by agreement with VASP.", "Holding 4f in the core leaves false steps in formation energy. Beyond La's own error against measurement, our sesquioxides in plain r²SCAN are bound too weakly by 0.4 eV for each Pr, 0.25 for Nd and 0.1 for Sm, and too strongly by up to 0.1 for Tb to Er and 0.2 for Tm. Gd's and Lu's, with 4f in the valence, are 0.15 and 0.2 too weak on that scale. The steps are smaller in alloys. The energy above competing phases mostly cancels these steps. A frozen 4f shell overstates the lanthanides' contraction. In our r²SCAN tests against measured cells, insulators' volumes were typically 2% too large with Pr or Nd and 1 to 2% too small with Dy to Tm, against 0.5% too large with Y, La or Lu. Tm's empty 4f level may really lie below the conduction band, and narrow the gap."], "structure": {"origin_choice": 2, "cell": {"a": 11.113}, "sites": [["Tm", "16c", 0, 0, 0], ["Cd", "8b", 0.375, 0.375, 0.375], ["S", "32e", 0.2422, 0.2422, 0.2422]], "relaxed_in": "r²SCAN", "starting_structure": "a calculated one from the Materials Project", "before_relaxation": {"space_group": "Fd-3m", "origin_choice": 2, "cell": {"a": 11.115}, "sites": [["Tm", "16c", 0, 0, 0], ["Cd", "8b", 0.375, 0.375, 0.375], ["S", "32e", 0.242, 0.242, 0.242]]}}, "values": {"volume_Å3_per_atom": 24.51, "density_g_per_cm3": 5.6, "band_gap_eV": 1.61, "least_direct_gap_eV": 1.61, "magnetic_order_without_4f_moments": "none"}, "notes_on_the_results": {"notes": ["Relaxed Tm₂CdS₄: space group Fd-3m, 14 atoms in the primitive cell, 24.51 Å³ per atom, 5.60 g/cm³", "Neighbours: Tm has 6 S at 2.69 Å [TmS₆ octahedron, angles 86 to 94°]. Cd has 4 S at 2.56 Å [CdS₄ tetrahedron]. S has 1 Cd at 2.56 Å and 3 Tm at 2.69 Å. The shortest Tm–Tm distance is 3.93 Å.", "Formation energy: −1.970 eV per atom, from hcp Tm (space group P6_3/mmc; taken without spin, though weak 5d moments would lower it by about 25 meV per atom), hcp Cd (space group P6_3/mmc) and orthorhombic S₈ (space group Fddd).", "Magnetism: no moments survive from a start with parallel spins. Tm's 4f moment is left out, since its 4f electrons are held in the core.", "Band gap (r²SCAN): 1.61 eV, direct, at Γ."]}, "run_times": {"this_calculation": ["The learned potential PET-OMat, first guess at the structure, which DFT may not use (14 atoms): 7 s on 4 vCPUs (AMD EPYC).", "Our DFT code, r²SCAN single point, 2 runs (14 atoms): 8 s (5×5×5 k-mesh) and 10 s (3×3×3 k-mesh, spin-polarised) on 4 vCPUs (AMD EPYC).", "Our DFT code, r²SCAN relaxation (14 atoms, 3×3×3 k-mesh, 5 steps): 10 s on 4 vCPUs (AMD EPYC).", "Our DFT code, r²SCAN single point with band energies, 2 runs (14 atoms, 3×3×3 k-mesh): 10 s (bands at 2 k-points) and 11 s (bands at 20 k-points) on 4 vCPUs (AMD EPYC).", "Together these used 3.7 vCPU-minutes."]}}